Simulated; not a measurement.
{"formula": "Sr2(OH)2IBr", "space_group": "Cm", "property": "orbital make-up of the electronic states", "method": {"name": "r²SCAN, with Löwdin's projections of the states", "program": "our DFT code", "known_error": "In our tests on 61 crystals, our DFT code and VASP agreed within 0.05 eV on a centre and 1 point on a share nine times in ten, but another choice of orbitals often changes a share by 10 to 60% of itself, and typically moves a centre by 0.1 eV, or by 0.3 for an early metal's d and 0.7 for a metal's p."}, "notes": ["Our DFT code projects the states on free atoms' orbitals, made orthogonal by Löwdin's method, and our own script averages over energy, so counts and shares are approximate.", "A shell's centre is the mean energy of the middle 80% of its filled states, over all its element's atoms, and its marks are the means around their 10% and 90% points. Its count includes its share of the bonds, so a formally empty shell has one too.", "What a shell has below the lowest energy that is counted, as in the 2s bands of N, O and F, is left out, so its count can be short.", "Energies are from the valence-band top, and states are counted down to −12 eV. A shell may have gaps between its marks, so its centre is a mean and needn't be a level. Weight in a distant band can pull a mark far out, and the centre too.", "The shares of the highest filled and the lowest empty state are means over any states that are degenerate with them. Those within 0.3 eV can differ, since a flatter band nearby can outweigh that state.", "The empty d shell of Sr is projected on for the shares, and not for the counts.", "The d shell of Sr is wide enough to take in part of the neighbours' states, so its weight in the filled states can be too high.", "These states are calculated without spin–orbit coupling, which would split Br 4p and I 5p.", "The remaining notes are on the crystal's structure and ground state.", "The gap in r²SCAN is typically 20 to 30% too narrow, by our tests.", "With spin–orbit coupling a gap in r²SCAN is usually too narrow, so it needn't be nearer the real one than the gap without."], "caution": "Some of these results are doubtful; see the notes after them.", "structure": {"cell": {"a": 11.812, "b": 4.355, "c": 7.389, "beta": 107.99}, "sites": [["Sr", "2a", 0, 0, 0], ["Sr", "2a", 0.4073, 0, 0.5523], ["O", "2a", 0.5444, 0, 0.8788], ["O", "2a", 0.8588, 0, 0.6688], ["H", "2a", 0.6285, 0, 0.8941], ["H", "2a", 0.7747, 0, 0.654], ["I", "2a", 0.2994, 0, 0.0768], ["Br", "2a", 0.0927, 0, 0.4574]], "relaxed_in": "r²SCAN", "starting_structure": "a calculated one from the Open Quantum Materials Database"}, "values": {"filled_shells": {"O 2p": {"electrons_per_atom": 5.2, "centre_eV": -2.16, "lower_mark_eV": -4.9, "upper_mark_eV": -0.8}, "H 1s": {"electrons_per_atom": 0.3, "centre_eV": -4.89, "lower_mark_eV": -5.1, "upper_mark_eV": -4.6}, "I 5p": {"electrons_per_atom": 5.7, "centre_eV": -0.91, "lower_mark_eV": -1.8, "upper_mark_eV": -0.3}, "Br 4p": {"electrons_per_atom": 5.8, "centre_eV": -1.18, "lower_mark_eV": -1.8, "upper_mark_eV": -0.6}}, "shares_within_0.3_eV_of_the_valence_band_top_percent": {"I 5p": 82, "O 2p": 9, "Br 4p": 5, "Sr 4d": 3, "the rest": 1}, "shares_within_0.3_eV_of_the_conduction_band_bottom_percent": {"H 1s": 6, "Sr 4d": 3, "O 2p": 2, "I 5p": 1, "Br 4p": 1, "the rest": 87}, "shares_of_the_highest_filled_state_percent": {"I 5p": 80, "O 2p": 14, "Sr 4d": 3, "Br 4p": 3, "the rest": 1}, "shares_of_the_lowest_empty_state_percent": {"H 1s": 5, "Sr 4d": 3, "O 2p": 1, "the rest": 91}}, "ground_state": {"method": "r²SCAN", "program": "our DFT code", "energy_above_hull_meV_per_atom": 10, "magnetic_order": "none"}, "notes_on_the_results": {"notes": ["The rest of the states lies in shells that aren't named, such as most elements' outer s, or in no orbital, as between the atoms. At the conduction-band bottom it is so large that the named shells are a poor description. Most metals' empty p shells aren't projected on, so their neighbours' counts and shares take in part of that weight."]}, "run_times": {"this_property": ["Our DFT code, r²SCAN single point with density of states, 2 runs (8 atoms, 144 k-points, 1,568-point k-mesh for the density of states): 24 to 42 s each on 16 vCPUs.", "Of these, the runs added for the analysis of the shells (methods run: r²SCAN) used 11 vCPU-minutes.", "Of these, the runs added for the analysis of the band edges (methods run: r²SCAN) used 6.4 vCPU-minutes.", "A calculation may also rest on runs that weren't added for it."]}}